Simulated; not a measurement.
{"material": "amorphous LaYO₃ on InGaAs₂", "family": "amorphous insulators on silicon, germanium and other cubic channels", "design": {"channel": "InGaAs2", "host": "La", "guest": "Y", "share": 0.5, "nitrogen": 0}, "what": "one cell of amorphous LaYO₃", "formula": "La19Y19O57", "method": "Quenched from the melt with the learned potential PET-MAD, which also gave the vibrations, and relaxed with its cell in r²SCAN (our DFT code). The gap with vibrations is from one snapshot, so its difference from the gap at rest is noisy. A gap is at Γ. It passes over one filled level for every 20 anions, and up to as many empty ones that are spread over fewer than ten atoms. The optical permittivity is from r²SCAN in VASP.", "check_against_measurements": {"summary": "This method failed its check, against internal photoemission from one group on 12 channels and photoemission from seven groups on silicon. Between channels, a change in the insulator's conduction edge over the channel's valence edge was 0.68 eV off (root mean square), where 0.5 was allowed and predicting no change gives 0.70. A change of insulator was 0.69 eV off for electrons, against 0.64, and 0.87 for holes, against 0.92. Without silica, both were about twice as far off as predicting no change. Against internal photoemission, the conduction edges of insulators other than silica lay 0.5 eV too low on silicon, on average, and 0.5 eV too high on germanium. Barriers for holes were 0.7 eV too high on average, and Al₂O₃'s and HfO₂'s on silicon 0.9 to 2.3 eV too high. Nine of the alloy channels weren't compared, SiGe among them. The channel's gap, which the barrier for electrons subtracts, is unchecked, as are the density, the permittivity and the bonds.", "properties": {}}, "caveats": ["By our own rule, a cell is partly crystallised if its cations' strongest Bragg peak is over half a perfect crystal's. Glassy ones have 0.15 to 0.4 of it, and some lie between.", "The hybrid's gaps of these glasses can miss those of real films by about 2 eV either way. Silica's is 9.9 eV against a measured 8.9 (Afanas'ev and Stesmans, 2000)."], "quench_ps": 13.8, "partly_crystallised": false, "density_g_cm3": 5.418, "optical_permittivity_zz": 3.919, "gap_ev": {"r2scan": 3.682, "hse06": 4.678, "dielectric_dependent_pbe0": 5.456, "dielectric_dependent_pbe0_with_vibrations": 5.29}, "cations": {"La": {"anions_around": 6.105, "median_bond_angstrom": 2.445}, "Y": {"anions_around": 6.0, "median_bond_angstrom": 2.29}}, "largest_force_left_ev_angstrom": 0.049, "structure_from_learned_potential": {"lattice_angstrom": [[11.723, 0.0, 0.0], [0.0, 11.723, 0.0], [0.0, 0.0, 11.723]], "sites_fractional": [["La", 0.1089, 0.2238, 0.104], ["O", 0.6166, 0.0934, 0.6409], ["La", 0.2951, 0.8796, 0.5108], ["La", 0.152, 0.4112, 0.8299], ["O", 0.8325, 0.4814, 0.2273], ["La", 0.6531, 0.2802, 0.592], ["La", 0.4346, 0.6333, 0.3705], ["O", 0.2656, 0.5741, 0.9129], ["O", 0.5272, 0.82, 0.1129], ["Y", 0.6756, 0.0908, 0.8187], ["O", 0.0588, 0.2225, 0.5947], ["O", 0.2725, 0.0965, 0.068], ["O", 0.2363, 0.3183, 0.9815], ["Y", 0.1263, 0.7271, 0.8246], ["O", 0.6662, 0.6365, 0.3837], ["La", 0.0808, 0.8366, 0.259], ["O", 0.2745, 0.821, 0.9024], ["La", 0.6778, 0.8173, 0.2636], ["O", 0.8194, 0.872, 0.9718], ["O", 0.7338, 0.0036, 0.1948], ["O", 0.2593, 0.0463, 0.8332], ["Y", 0.869, 0.8486, 0.796], ["O", 0.9696, 0.6304, 0.8967], ["Y", 0.8402, 0.3108, 0.278], ["La", 0.6496, 0.6014, 0.5908], ["Y", 0.9215, 0.5501, 0.0651], ["O", 0.7773, 0.7564, 0.6257], ["Y", 0.3717, 0.392, 0.6198], ["O", 0.4919, 0.3119, 0.9946], ["O", 0.0482, 0.8914, 0.853], ["O", 0.0317, 0.6063, 0.2155], ["Y", 0.8757, 0.2962, 0.9113], ["O", 0.9042, 0.1687, 0.1924], ["O", 0.4739, 0.4985, 0.2281], ["La", 0.3798, 0.966, 0.2163], ["O", 0.765, 0.4298, 0.9987], ["O", 0.4376, 0.8275, 0.3578], ["O", 0.9001, 0.9846, 0.6788], ["Y", 0.882, 0.5675, 0.7394], ["Y", 0.6184, 0.4321, 0.8737], ["O", 0.2544, 0.3568, 0.2233], ["O", 0.2994, 0.2911, 0.7553], ["La", 0.3913, 0.6428, 0.7371], ["O", 0.7174, 0.2817, 0.7859], ["O", 0.2343, 0.9868, 0.3437], ["La", 0.3616, 0.4444, 0.0593], ["O", 0.4509, 0.5813, 0.5551], ["O", 0.2452, 0.7469, 0.669], ["Y", 0.6529, 0.5003, 0.1512], ["O", 0.1776, 0.0146, 0.5798], ["O", 0.0456, 0.9753, 0.1245], ["O", 0.1225, 0.784, 0.4512], ["La", 0.4198, 0.9288, 0.8021], ["O", 0.7067, 0.5925, 0.8016], ["O", 0.8867, 0.7863, 0.3298], ["O", 0.8045, 0.2392, 0.4516], ["O", 0.9809, 0.0058, 0.3974], ["La", 0.0777, 0.0798, 0.7373], ["O", 0.0118, 0.1531, 0.9357], ["Y", 0.1419, 0.626, 0.5511], ["O", 0.5146, 0.079, 0.9097], ["O", 0.4735, 0.3024, 0.4934], ["O", 0.4817, 0.1319, 0.2399], ["O", 0.2305, 0.509, 0.6731], ["Y", 0.8794, 0.0235, 0.0616], ["Y", 0.815, 0.0651, 0.3543], ["O", 0.7295, 0.9301, 0.439], ["La", 0.1231, 0.1308, 0.4313], ["Y", 0.9457, 0.3552, 0.5423], ["O", 0.2519, 0.5559, 0.4085], ["La", 0.6615, 0.7461, 0.9581], ["O", 0.0063, 0.3875, 0.0236], ["La", 0.4491, 0.3082, 0.3053], ["La", 0.3725, 0.7191, 0.035], ["O", 0.4837, 0.7555, 0.8711], ["O", 0.768, 0.1474, 0.9723], ["La", 0.6114, 0.1638, 0.0973], ["O", 0.0045, 0.7002, 0.675], ["O", 0.7856, 0.4641, 0.581], ["O", 0.5363, 0.5531, 0.0012], ["O", 0.5277, 0.4345, 0.7085], ["O", 0.6769, 0.9062, 0.7908], ["O", 0.0008, 0.5279, 0.4671], ["Y", 0.1739, 0.957, 0.9887], ["O", 0.4737, 0.8406, 0.6291], ["O", 0.6501, 0.3154, 0.2268], ["O", 0.7441, 0.6667, 0.1276], ["Y", 0.3533, 0.1901, 0.9102], ["Y", 0.6464, 0.9095, 0.6043], ["La", 0.936, 0.8537, 0.5237], ["O", 0.9582, 0.3971, 0.7531], ["Y", 0.1247, 0.47, 0.3083], ["O", 0.2444, 0.8343, 0.133], ["O", 0.0214, 0.3195, 0.3599], ["Y", 0.8673, 0.6088, 0.3514]]}, "structure_after_r2scan": {"lattice_angstrom": [[10.882, -0.113, -0.249], [-0.113, 12.106, -0.205], [-0.249, -0.205, 12.202]], "sites_fractional": [["La", 0.1388, 0.2127, 0.1288], ["O", 0.6306, 0.1254, 0.6232], ["La", 0.2562, 0.8784, 0.516], ["La", 0.1733, 0.4253, 0.8512], ["O", 0.8523, 0.4811, 0.2302], ["La", 0.6334, 0.3128, 0.6078], ["La", 0.4525, 0.641, 0.3967], ["O", 0.3114, 0.5443, 0.9465], ["O", 0.5601, 0.7648, 0.1143], ["Y", 0.6705, 0.1154, 0.8064], ["O", 0.1066, 0.2697, 0.5508], ["O", 0.3052, 0.0917, 0.0725], ["O", 0.2325, 0.3106, 0.9938], ["Y", 0.1123, 0.7178, 0.8082], ["O", 0.7035, 0.6443, 0.3559], ["La", 0.1101, 0.8159, 0.237], ["O", 0.2611, 0.8106, 0.9035], ["La", 0.6999, 0.8236, 0.2466], ["O", 0.787, 0.8827, 0.9603], ["O", 0.6968, 0.0069, 0.1792], ["O", 0.2326, 0.0394, 0.8266], ["Y", 0.8429, 0.906, 0.7943], ["O", 0.0273, 0.5749, 0.9055], ["Y", 0.8479, 0.306, 0.2229], ["La", 0.7485, 0.6379, 0.5959], ["Y", 0.9459, 0.5286, 0.0675], ["O", 0.7936, 0.8322, 0.619], ["Y", 0.2955, 0.3505, 0.6078], ["O", 0.4926, 0.3015, 0.9664], ["O", 0.0277, 0.8666, 0.8411], ["O", 0.0786, 0.6013, 0.2149], ["Y", 0.8946, 0.2596, 0.9261], ["O", 0.9098, 0.1307, 0.2323], ["O", 0.4778, 0.5134, 0.2535], ["La", 0.3862, 0.9717, 0.2431], ["O", 0.8119, 0.4444, 0.9462], ["O", 0.3825, 0.8145, 0.3618], ["O", 0.8745, 0.082, 0.7821], ["Y", 0.8828, 0.4911, 0.7811], ["Y", 0.6124, 0.42, 0.8811], ["O", 0.2817, 0.3428, 0.2362], ["O", 0.2571, 0.2617, 0.7543], ["La", 0.4292, 0.6095, 0.725], ["O", 0.7146, 0.2945, 0.7919], ["O", 0.2055, 0.9912, 0.3319], ["La", 0.3921, 0.4263, 0.0771], ["O", 0.539, 0.6479, 0.5721], ["O", 0.2463, 0.7366, 0.6637], ["Y", 0.6631, 0.5311, 0.1852], ["O", 0.1049, 0.0067, 0.5619], ["O", 0.028, 0.9163, 0.106], ["O", 0.083, 0.757, 0.4536], ["La", 0.4184, 0.9128, 0.8026], ["O", 0.7069, 0.5909, 0.7816], ["O", 0.9043, 0.8158, 0.3072], ["O", 0.7599, 0.2843, 0.4002], ["O", 0.8943, 0.0833, 0.4611], ["La", 0.0805, 0.1315, 0.715], ["O", 0.023, 0.1192, 0.9892], ["Y", 0.1291, 0.6132, 0.5596], ["O", 0.5011, 0.0768, 0.8979], ["O", 0.4458, 0.3135, 0.5021], ["O", 0.5205, 0.135, 0.2815], ["O", 0.2322, 0.5035, 0.6837], ["Y", 0.8686, 0.018, 0.0755], ["Y", 0.7347, 0.0987, 0.3448], ["O", 0.6898, 0.9375, 0.4128], ["La", 0.0751, 0.1327, 0.3998], ["Y", 0.93, 0.3571, 0.4912], ["O", 0.2717, 0.5345, 0.4453], ["La", 0.69, 0.7112, 0.959], ["O", 0.9797, 0.3432, 0.0839], ["La", 0.4847, 0.3173, 0.3239], ["La", 0.3773, 0.7138, 0.0273], ["O", 0.495, 0.7373, 0.8674], ["O", 0.7515, 0.1528, 0.9912], ["La", 0.5735, 0.1502, 0.082], ["O", 0.9766, 0.6289, 0.6805], ["O", 0.8068, 0.4433, 0.6043], ["O", 0.5691, 0.5374, 0.0212], ["O", 0.4895, 0.4223, 0.7226], ["O", 0.6393, 0.939, 0.7601], ["O", 0.9996, 0.5177, 0.4413], ["Y", 0.1593, 0.9522, 0.9777], ["O", 0.4281, 0.9275, 0.6148], ["O", 0.6396, 0.333, 0.1789], ["O", 0.8052, 0.6571, 0.122], ["Y", 0.3364, 0.1807, 0.9027], ["Y", 0.6174, 0.9503, 0.5829], ["La", 0.921, 0.8973, 0.4889], ["O", 0.9902, 0.3316, 0.7907], ["Y", 0.1506, 0.4607, 0.3152], ["O", 0.2733, 0.8545, 0.1256], ["O", 0.0277, 0.3158, 0.3301], ["Y", 0.9084, 0.6298, 0.3242]]}, "run_times": ["r²SCAN and HSE06 on the channel's crystal in our DFT code (8 atoms): 279 s on 16 vCPUs (AMD EPYC).", "melt, quench and vibrations of the glass with PET-MAD, 6 runs (95 atoms): 1,310 to 1,797 s each on 4 vCPUs (AMD EPYC).", "r²SCAN relaxation of the glass in our DFT code, 6 runs (95 atoms): 314 to 618 s each on 16 vCPUs (AMD EPYC, Intel Xeon).", "levels of the glass in our DFT code, once with HSE06 and twice with dielectric-dependent PBE0, 6 runs (95 atoms): 247 to 301 s each on 16 vCPUs (AMD EPYC).", "melt and quench of the insulator on the channel with PET-MAD, 10 runs (230 atoms): 493 to 1,729 s each on 16 vCPUs (AMD EPYC, Intel Xeon).", "r²SCAN relaxation of the stack in our DFT code, 10 runs (230 atoms): 365 to 614 s each on 16 vCPUs (AMD EPYC, Intel Xeon)."]}